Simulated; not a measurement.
{"formula": "SmMnSbO", "space_group": "P4/nmm", "property": "effective masses", "method": {"name": "r²SCAN without spin–orbit coupling or phonons, as the bare bands' conductivity masses, averaged over each edge's carriers at 300 K", "program": "Our DFT code and BoltzTraP2 26.3.1", "known_error": "We have no test on magnets, whose masses depend strongly on the functional."}, "notes": ["A carrier's mass is the harmonic mean over directions.", "The distance to the next band is the least at one k-point, among the states within 0.1 eV of the edge.", "Spin–orbit coupling on its heavy atoms can change the masses markedly.", "Real 4f levels, which are left out, can lie within the gap, and then take the place of a band edge.", "The moments are held in their order, which a real crystal may have lost at 300 K. Another order, even of nearly the same energy, can halve or double a heavy mass.", "The remaining notes are on the crystal's structure and ground state.", "Sm is calculated as trivalent, with its 4f electrons held in the core, so their moment and levels are left out. Its PAW file is pslibrary's, regenerated with an added f projector that was set by agreement with VASP.", "Sm's empty 4f level may really lie below the conduction band, and narrow the gap.", "The ground state's values with spin–orbit coupling are our DFT code's without it, plus the changes that VASP finds in r²SCAN, since our DFT code can't add it with our PAW files that hold 4f electrons in the core.", "r²SCAN can choose the wrong magnetic order, or give one to a crystal that really has none."], "caution": "Some of these results are doubtful; see the notes after them.", "structure": {"origin_choice": 2, "cell": {"a": 4.135, "c": 9.51}, "sites": [["Sm", "2c", 0.25, 0.25, 0.3866], ["Mn", "2a", 0.75, 0.25, 0], ["Sb", "2c", 0.25, 0.25, 0.8154], ["O", "2b", 0.75, 0.25, 0.5]], "relaxed_in": "r²SCAN", "starting_structure": "a calculated one from the Materials Project"}, "values": {"electron_mass_mₑ": 2.5, "electron_masses_by_direction_mₑ": {"in the ab plane": 2.3, "along c": 2.9}, "electron_density_of_states_mass_mₑ": 4.3, "effective_density_of_conduction_states_at_300_K_per_cm3": 2.2e+20, "conduction_bottom_at": "M", "distance_to_the_next_conduction_band_of_its_spin_eV": 0.0, "hole_mass_mₑ": 0.51, "hole_masses_by_direction_mₑ": {"in the ab plane": 0.35, "along c": 14}, "hole_density_of_states_mass_mₑ": 3.0, "effective_density_of_valence_states_at_300_K_per_cm3": 1.3e+20, "valence_top_at": "Γ", "distance_to_the_next_valence_band_of_its_spin_eV": 0.0}, "ground_state": {"method": "r²SCAN", "program": "our DFT code", "energy_above_hull_meV_per_atom": 0, "magnetic_order_without_4f_moments": "antiferromagnetic"}, "notes_on_the_results": {"notes": ["Two bands of one spin meet at the conduction bottom.", "Two bands of one spin meet at the valence top.", "The gap of these bands, 0.55 eV, is well under HSE06's, 1.01, so their edges may be other states than the real ones, or have other shapes.", "The real crystal may be a metal, without these band edges.", "The remaining notes are on the crystal's structure and ground state.", "Without a U, the gap in r²SCAN of a compound with moments on an open d shell can be several times too narrow."]}, "run_times": {"this_property": ["Our DFT code, r²SCAN single point with band energies, 2 runs (8 atoms, 256 k-points, spin-polarised): 30 s (bands at 1 k-point) and 37 s (bands at 40 k-points) on 4 vCPUs (AMD EPYC).", "Our DFT code, r²SCAN single point with band energies, 5 runs (8 atoms, 256 k-points, spin-polarised): from 18 s (bands at 203 k-points) to 24 s (bands at 320 k-points) on 16 vCPUs (AMD EPYC), summing to 1.8 min.", "BoltzTraP2, band interpolation and Boltzmann transport (8 atoms, 12 bands, 700 irreducible k-points): 20 s on 4 vCPUs (AMD EPYC).", "Together these used 35 vCPU-minutes."]}}